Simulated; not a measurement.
{"material": "amorphous Hf₈₇Lu₁₃ oxide", "nominal_atomic_percent": {"Hf": 29.64, "Lu": 4.43, "O": 65.93}, "how_its_cells_were_made": "The learned potential PET-MAD-S 1.6 cooled 6 melts of about 99 atoms (starting temperature 4200 to 4500 K) at 93 to 280 K/ps, with its pressure corrected to DFT's, to 45% of their starting temperature, and then to 300 K in a few ps. VASP, in r²SCAN+rVV10 without spin, then relaxed each glass's atoms and volume at 0 K. Springs kept the hot anions from pairing. So fast a quench leaves more disorder than a real glass has, and the composition may really crystallise or unmix.", "cell": "Number 6 of 6. One cell's values scatter about the glass's.", "atoms_in_the_cell": {"Hf": 30, "Lu": 4, "O": 66}, "structure": {"method": "A learned potential's quench, last relaxed in r²SCAN+rVV10 by our DFT code.", "cubic_cell_side_angstrom": 10.805, "positions_angstrom": {"Hf": [[4.41, 1.38, 5.78], [6.23, 7.42, 6.32], [2.09, 4.21, 10.69], [6.99, 2.35, 9.5], [9.37, 4.78, 10.71], [5.81, 9.81, 10.72], [10.18, 7.32, 2.49], [9.1, 8.24, 10.31], [8.49, 10.32, 2.26], [6.4, 6.35, 10.0], [6.78, 7.37, 2.5], [8.7, 5.57, 7.53], [9.46, 2.58, 7.68], [4.97, 4.58, 4.13], [9.65, 0.51, 10.25], [7.86, 1.75, 4.6], [5.27, 9.8, 3.85], [1.03, 2.86, 4.84], [8.48, 10.26, 7.01], [6.82, 3.49, 1.88], [8.85, 4.95, 4.33], [3.52, 9.54, 7.54], [3.44, 7.06, 1.88], [0.36, 8.54, 7.04], [1.19, 4.77, 7.65], [4.79, 4.69, 7.49], [4.11, 1.59, 9.78], [3.35, 1.62, 2.19], [1.71, 1.37, 7.77], [3.18, 7.03, 9.18]], "Lu": [[1.75, 6.38, 4.63], [2.1, 9.87, 0.2], [10.2, 2.63, 2.05], [1.53, 9.53, 3.67]], "O": [[7.99, 10.38, 0.14], [8.29, 0.99, 8.56], [3.01, 5.3, 1.16], [8.46, 8.28, 1.51], [1.6, 8.27, 5.47], [5.21, 3.03, 8.65], [6.37, 1.42, 5.85], [0.54, 2.84, 6.9], [8.08, 6.41, 5.84], [4.62, 5.6, 9.49], [1.97, 8.31, 8.33], [5.37, 7.27, 0.91], [9.89, 2.82, 4.14], [8.64, 6.38, 9.47], [9.1, 1.28, 6.13], [10.74, 6.47, 7.18], [4.33, 3.4, 5.83], [9.47, 9.19, 8.46], [4.23, 0.24, 0.71], [3.2, 2.63, 0.45], [3.04, 5.63, 7.41], [1.68, 2.65, 2.95], [5.97, 2.47, 0.39], [4.25, 9.18, 9.48], [2.37, 3.24, 8.74], [7.24, 4.82, 0.15], [0.3, 3.9, 0.58], [10.14, 6.63, 0.6], [10.01, 0.67, 1.42], [4.48, 7.74, 7.38], [3.74, 8.86, 3.04], [3.58, 5.94, 3.69], [10.68, 5.74, 3.79], [6.07, 7.93, 4.3], [10.21, 9.3, 3.04], [4.39, 0.81, 3.76], [5.89, 0.55, 9.47], [6.15, 5.44, 2.66], [1.63, 5.74, 9.47], [9.29, 4.17, 6.19], [5.48, 5.58, 5.79], [1.53, 10.31, 7.12], [7.16, 3.68, 4.19], [8.84, 2.59, 10.59], [1.65, 4.54, 5.58], [9.83, 9.42, 5.89], [7.8, 3.71, 8.2], [2.33, 0.59, 9.6], [10.71, 9.53, 10.66], [10.75, 1.36, 8.79], [1.99, 0.08, 2.1], [8.43, 6.69, 3.34], [6.92, 9.18, 6.86], [6.6, 6.06, 7.96], [2.26, 1.48, 5.56], [8.83, 4.31, 2.06], [3.83, 0.87, 7.69], [4.88, 3.09, 2.77], [7.02, 8.28, 9.94], [7.57, 10.56, 4.08], [7.89, 1.74, 2.48], [1.47, 7.58, 2.72], [6.33, 9.54, 2.03], [2.67, 7.83, 0.23], [10.2, 4.34, 8.76], [4.4, 9.99, 5.74]]}}, "density": {"method": "The volume that VASP's r²SCAN+rVV10 gave after the learned potential's quench.", "known_error": "It was 4% from the measured density (root mean square) in 45 oxide glasses and dense films.", "g_per_cm3": 9.36}, "thermal_conductivity": {"method": "Calculated by the harmonic theory of Allen and Feldman, in r²SCAN+rVV10 without spin, by our plane-wave PAW DFT code. That relaxed the cell's atoms again at its volume, to 0.003 eV/Å, and found its force constants by perturbation theory, at 500 eV and Γ. They were interpolated to 4×4×4 wavevectors, with the long-ranged forces of the Born charges. A mode's diffusivity sums its couplings to the others by the heat flux, and we gave that sum's delta function a Gaussian's standard deviation of 1.1 meV, which is four spacings of the lower half of the modes. The modes have Bose–Einstein statistics, and the structure is frozen at every temperature. Anharmonicity, the long free paths of sound waves, any electrons' heat and a film's interfaces are left out.", "known_error": "It usually reads low, and it failed its check on films. For about 55 bulk oxide glasses at room temperature, it gave a median 0.8 of the measured value, and 0.65 to 1.1 for eight in ten. About a quarter of those were measured as diffusivities, which we multiplied by our own heat capacities. For 19 oxide and nitride films the median was 0.8 too, but that range was 0.5 to 1.6, and it predicted the changes between one laboratory's films no better than assuming none. In–Zn and In–Ga–Zn oxides read 0.45 to 0.75, and no oxide of Hf or Zr could be checked. Other temperatures are nearly unchecked, and the cold values can be much lower still, as Si₃N₄'s was at 100 K.", "at_300_k_w_per_m_k": 0.837, "along_x_y_and_z_at_300_k_w_per_m_k": [0.788, 0.894, 0.83], "by_temperature_w_per_m_k": {"100 K": 0.43, "150 K": 0.58, "200 K": 0.694, "250 K": 0.778, "300 K": 0.837, "400 K": 0.912, "500 K": 0.954, "600 K": 0.979}}, "dielectric_response": {"method": "Perturbation theory in r²SCAN+rVV10 by our DFT code, on a shifted 2×2×2 mesh, with the ions' part from the harmonic modes at Γ. One soft mode can dominate that part in a cell.", "known_error": "These weren't themselves checked against measurements. In 356 oxide cells both constants were a median 2% above those of a method in VASP, whose static constant erred by about 25% against measured oxides. That one was 1.6 to 1.8 times too high for five of nine films with much La or Zr, and only 0.4 to 0.6 of the four highest measured constants, those of Nb₂O₅, SrTa₂O₆, LaLuO₃ and a bismuth borate.", "electronic_dielectric_constant": 4.3, "static_dielectric_constant": 23.9, "mean_born_charges_e": {"Hf": 4.98, "Lu": 3.73, "O": -2.49}}, "notes_on_the_results": {"remarks": ["1 of the 6 melts showed Bragg peaks at first, and ended amorphous only when cooled again, faster."]}, "run_times": ["r²SCAN+rVV10 relaxation, perturbation theory with a field and Allen–Feldman sums in our DFT code (100 atoms): 901 s on 16 vCPUs (AMD EPYC)."]}